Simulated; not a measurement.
{"formula": "TiW2Cr", "space_group": "F-43m", "property": "Bader charges", "method": {"name": "r²SCAN, with Bader's analysis of the density", "program": "our DFT code", "known_error": "In our tests on over 100 crystals, our DFT code's and VASP's mean charges of an element differed by 0.01 e in the median, and by about 0.3 e at most, in perchlorates, where our DFT code's match a calculation with all the electrons."}, "notes": ["Sites are numbered by element in the order of the structure's list, and are given only where an element's atoms differ by 0.05 e or more.", "A Bader charge is not an oxidation state: in a salt it's usually smaller, and in an alloy it also counts how the atoms share the space.", "Our own script averages the atoms' charges, and gives any maximum of the density on a bond between two like atoms of a non-metal or metalloid to those atoms.", "Electrons between the atoms, as in an electride, count as an atom's unless the density has a maximum there.", "The values leave out spin–orbit coupling.", "The remaining notes are on the crystal's structure and ground state.", "r²SCAN puts the magnetic metals Cr, Fe and Co too low in energy beside many of their compounds, so one that has been made can seem unstable, most of all where that element is among its competing phases.", "r²SCAN can give a metal moments that are too large, or that the real one lacks, and can choose the wrong order."], "caution": "The crystal's structure or ground state is in some doubt; see the notes after the results.", "values": {"mean_charges_e": {"Ti": 1.24, "W": -0.7, "Cr": 0.17}, "charges_of_unlike_sites_e": {"W1": -0.58, "W2": -0.83}, "mean_basin_volumes_Å3": {"Ti": 9.7, "W": 19.0, "Cr": 12.4}}, "structure": {"cell": {"a": 6.214}, "sites": [["Ti", "4a", 0, 0, 0], ["W", "4b", 0.5, 0.5, 0.5], ["W", "4c", 0.25, 0.25, 0.25], ["Cr", "4d", 0.75, 0.75, 0.75]], "relaxed_in": "r²SCAN", "starting_structure": "a calculated one from the Open Quantum Materials Database"}, "ground_state": {"method": "r²SCAN", "program": "our DFT code", "energy_above_hull_meV_per_atom": 119, "magnetic_order": "antiferromagnetic"}, "notes_on_the_results": {"notes": ["The remaining notes are on the crystal's structure and ground state.", "In its magnetic order, a distortion strains the crystal by up to 0.5%, which is averaged out in the structure that is given."]}, "run_times": {"this_property": ["Our DFT code, r²SCAN single point with Bader charges (8 atoms, 2,048 k-points, spin-polarised): 76 s on 16 vCPUs (Intel Xeon)."]}}